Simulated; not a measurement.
{"formula": "C20H12CuN2O4", "space_group": "C2/c", "property": "Bader charges", "method": {"name": "r²SCAN+rVV10, with Bader's analysis of the density", "program": "our DFT code", "known_error": "In our tests on over 100 crystals, our DFT code's and VASP's mean charges of an element differed by 0.01 e in the median, and by about 0.3 e at most, in perchlorates, where our DFT code's match a calculation with all the electrons."}, "notes": ["Sites are numbered by element in the order of the structure's list, and are given only where an element's atoms differ by 0.05 e or more.", "A Bader charge is not an oxidation state: in a salt it's usually smaller, and in an alloy it also counts how the atoms share the space.", "Our own script averages the atoms' charges, and gives any maximum of the density on a bond between two like atoms of a non-metal or metalloid to those atoms.", "The remaining notes are on the crystal's structure and ground state.", "r²SCAN binds monovalent Cu in oxides too weakly against divalent Cu and the metal, by about 0.1 eV for each Cu atom in our test against measurement. So it makes Cu₂O unstable against CuO and Cu, though the real one is stable.", "Without a U, the gap in r²SCAN+rVV10 of a compound with moments on an open d shell can be several times too narrow.", "r²SCAN+rVV10 can choose the wrong magnetic order, or give one to a crystal that really has none."], "caution": "The crystal's structure or ground state is in some doubt; see the notes after the results.", "structure": {"cell": {"a": 15.096, "b": 9.974, "c": 10.18, "beta": 90.99}, "sites": [["N", "8f", 0.0538, 0.2002, 0.3535], ["H", "8f", 0.0526, 0.3398, 0.8429], ["H", "8f", 0.1229, 0.0975, 0.4982], ["H", "8f", 0.1106, 0.1535, 0.0814], ["H", "8f", 0.1485, 0.5267, 0.5068], ["H", "8f", 0.1875, 0.3014, 0.5991], ["H", "8f", 0.2117, 0.2814, 0.2336], ["Cu", "4e", 0, 0.0486, 0.25], ["C", "8f", 0.03, 0.3215, 0.3047], ["C", "8f", 0.0297, 0.4339, 0.8011], ["C", "8f", 0.0612, 0.4435, 0.3572], ["C", "8f", 0.108, 0.1953, 0.4573], ["C", "8f", 0.1214, 0.4355, 0.4641], ["C", "8f", 0.1337, 0.1018, 0.8245], ["C", "8f", 0.1436, 0.3117, 0.5144], ["C", "8f", 0.1713, 0.1975, 0.0467], ["C", "8f", 0.1932, 0.1803, 0.9151], ["C", "8f", 0.2278, 0.2668, 0.1312], ["O", "8f", 0.0544, 0.9171, 0.3652], ["O", "8f", 0.1621, 0.0571, 0.7197]], "relaxed_in": "r²SCAN+rVV10", "starting_structure": "a measured one from the Crystallography Open Database"}, "values": {"mean_charges_e": {"N": -1.33, "H": 0.1, "Cu": 1.16, "C": 0.26, "O": -1.23}, "charges_of_unlike_sites_e": {"H1": 0.09, "H2": 0.15, "H3": 0.08, "H4": 0.1, "H5": 0.09, "H6": 0.07, "C1": 0.5, "C2": -0.02, "C3": 0.0, "C4": 0.57, "C5": -0.02, "C6": 1.7, "C7": 0.0, "C8": -0.03, "C9": -0.05, "C10": -0.04, "O1": -1.2, "O2": -1.26}, "mean_basin_volumes_Å3": {"N": 12.3, "H": 6.0, "Cu": 11.0, "C": 10.1, "O": 16.8}}, "ground_state": {"method": "r²SCAN+rVV10", "program": "our DFT code", "energy_above_hull_meV_per_atom": 211, "magnetic_order": "ferromagnetic", "kind_of_order_is_decided_in_this_method": false}, "notes_on_the_results": {"notes": ["The remaining notes are on the crystal's structure and ground state.", "Its volume ends 6% smaller than in the measured structure from which it began. The calculation leaves out thermal and zero-point expansion.", "The magnetic order is undecided, since the lowest states are too close to rank with confidence."]}, "run_times": {"this_property": ["Our DFT code, r²SCAN+rVV10 single point with Bader charges (78 atoms, 48 k-points, spin-polarised): 3.2 min on 16 vCPUs (Intel Xeon)."]}}